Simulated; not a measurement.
{"material": "amorphous SiO₂/largely crystalline HfO₂ with an oxide layer of 75% Ga and 25% C", "family": "dipole layers between amorphous silica and largely crystalline hafnia", "design": {"dopant": "C", "codopant": "Ga", "share": 75}, "added_cations_1e14_per_cm2": {"C": 1.81, "Ga": 5.44}, "method": "Learned potentials made this structure. NEP89 quenched the two films, and PET-MAD relaxed them, and then, with every mass set to 25 u, melted the middle of the stack at 5000 K, held it at 3200 K for 4.5 ps, cooled it to 1400 K in 9 ps and then to 100 K, and relaxed it. r²SCAN at 500 eV (PAW, Γ point, dipole correction) then relaxed it for up to 12 steps, towards 0.12 eV/Å. Atoms tagged 0 stayed where the potentials put them, and those tagged 2 moved as one body. The undoped stacks' and crystalline oxides' values were calculated beforehand in the DFT code, with the same PAW files. A threshold shift is the vacuum step of a blank, which is the same stack with a layer of HfO₂, less this stack's. In trials with C alone, no chain of bonds joined the silica to the hafnia in 12 of 16 cells. The shift of such a cell is that of two separate faces with the oxide between them, and not of a bonded gate stack. About half of the carbon was free CO₂.", "check_against_measurements": "This method missed its check: for six elements, differences between mean shifts were 0.32 V off, where 0.25 was allowed and predicting no change gives 0.44. That supports a large change's direction, and not its size. The other quantities are unchecked. No measured shift was compared for C. No measured shift was compared for Ga.", "limits": "There is no silicon channel, gate metal or fixed charge, and the layer was put at the interface by hand. The potentials have no explicit long-range electrostatics. PET-MAD's energies favour large dipoles more than r²SCAN's do, so it probably exaggerates differences between layers. The slab's free faces can set its gap. The melt's height is fixed by an assumed volume for each oxide, which the added thickness mostly repeats.", "note": "This is one small glass. Its step scatters from glass to glass by 0.6 to 1.2 V, depending on the layer, so only the mean of many is a prediction. A state's shares are as the DFT code divides it among the atoms, and another division would give other shares.", "zero_of_the_shifts": "The blank only adds HfO₂ to HfO₂, which should shift nothing, yet its vacuum step lies 0.26 ± 0.05 V from that of the stack with no layer, for an unknown cause. So the zero of these shifts is unsure by about that much, and those from the blank were mostly more negative than the measured ones.", "threshold_shift_of_all_cells_V": {"mean": 0.051, "standard_error": 0.082, "cells": 126, "mean_from_the_stack_with_no_layer": 0.314}, "r2SCAN": {"vacuum_step_hafnia_less_silica_eV": -2.687, "slab_gap_eV": 3.19, "highest_filled_state_shares": {"O": 0.96, "Si": 0.03, "Hf": 0.0, "Ga": 0.01, "C": 0.0}, "lowest_empty_state_shares": {"O": 0.38, "Si": 0.01, "Hf": 0.61, "Ga": 0.0, "C": 0.0}, "threshold_shift_V": 1.919, "largest_force_left_eV_per_angstrom": 0.103, "dopants": {"C": {"effective_coordination_number": 2.5, "oxygen_bond_angstrom": 1.225, "share_of_its_oxygens_on_Si": 0.0, "share_of_its_oxygens_on_Hf": 0.2}, "Ga": {"effective_coordination_number": 3.83, "oxygen_bond_angstrom": 1.845, "share_of_its_oxygens_on_Si": 0.5, "share_of_its_oxygens_on_Hf": 0.39}}, "Si_O_Si_bridges": 41, "oxygens_on_one_Si": 14, "O_O_bonds": 0}, "structure_from_the_learned_potentials": {"cell_angstrom": [10.5, 10.5, 29.0], "elements": "O Si Si O O Si Si O O Si O O O O O O Si Si O O O O O Si O O O O O Si O O Si Si Si O O O O O Si O Si O O Si O Si O O O O O O Si Si Si O Si O Si O O O O O Si Si Si O O O O O Hf O O O O O Hf O Hf O Hf O O O O Hf O O O O O Hf O Hf Hf O Hf O O Hf Hf O O O O Hf O O Hf O O Hf Hf O Hf Hf O Hf Hf O O O Hf O O O O Hf O Hf O O Hf Hf O O O O O O Ga O Ga C O Ga O O O C O O O O O Ga Ga Ga O O O", "tags": "100010010110110111110011000011111010011100101100100110011100101100100111222212212121221211222221122221211212112212211212111111212112211222111111111111111111111111111", "positions_angstrom": [[0.853, 2.908, 10.818], [0.858, 0.258, 6.529], [0.683, 7.931, 6.181], [0.767, 7.976, 7.811], [7.316, 1.856, 13.019], [5.648, 7.048, 6.436], [1.409, 3.101, 6.594], [4.2, 8.53, 13.948], [6.904, 7.275, 5.383], [2.975, 0.292, 11.172], [1.44, 10.482, 11.69], [8.52, 2.298, 8.056], [5.589, 0.374, 14.405], [4.303, 10.111, 10.445], [2.857, 6.079, 7.901], [3.677, 0.465, 12.654], [1.532, 4.649, 14.919], [6.86, 0.353, 13.322], [0.172, 7.286, 10.373], [2.112, 8.795, 9.937], [10.346, 3.455, 6.336], [1.143, 9.414, 5.647], [9.394, 0.751, 11.902], [10.369, 10.057, 11.464], [4.306, 6.373, 5.78], [8.108, 4.556, 6.835], [7.948, 8.412, 7.468], [8.141, 2.042, 5.583], [9.942, 8.823, 12.405], [7.541, 2.532, 9.386], [9.754, 5.193, 11.405], [1.696, 4.315, 13.373], [1.691, 7.552, 10.936], [8.178, 8.204, 5.847], [5.873, 10.47, 10.426], [1.36, 10.481, 8.052], [1.685, 6.778, 5.653], [2.898, 1.525, 10.15], [6.53, 9.349, 9.478], [0.702, 5.201, 9.1], [8.206, 0.493, 6.137], [6.148, 6.028, 7.584], [8.686, 2.154, 12.177], [6.993, 0.261, 7.232], [0.393, 7.112, 17.835], [4.097, 10.248, 14.015], [1.627, 2.932, 8.181], [8.802, 3.104, 6.66], [10.193, 9.76, 9.856], [5.395, 8.51, 7.165], [6.852, 3.969, 9.086], [8.401, 2.788, 10.732], [2.664, 6.357, 10.521], [9.749, 0.4, 6.651], [2.838, 5.842, 6.307], [2.039, 2.816, 9.753], [9.96, 5.858, 9.96], [0.023, 4.452, 15.475], [6.639, 9.308, 7.9], [1.596, 1.596, 5.961], [2.809, 2.947, 17.214], [2.412, 4.269, 6.021], [5.771, 4.508, 12.062], [6.425, 1.399, 9.815], [9.667, 7.594, 5.658], [8.064, 9.692, 5.142], [2.328, 5.414, 9.265], [0.899, 9.18, 8.902], [7.376, 5.182, 8.152], [8.593, 5.913, 9.044], [9.535, 3.071, 13.212], [3.076, 4.073, 9.762], [4.62, 6.621, 22.047], [4.29, 8.371, 23.858], [3.142, 10.121, 23.432], [7.099, 4.871, 23.811], [0.57, 4.949, 20.178], [9.543, 8.374, 23.855], [7.142, 10.124, 21.852], [8.836, 3.733, 19.718], [0.478, 1.371, 22.325], [3.09, 8.134, 19.542], [5.735, 4.87, 22.333], [5.485, 6.604, 17.964], [3.145, 3.121, 23.429], [1.847, 4.876, 23.808], [8.754, 10.233, 19.482], [7.148, 6.615, 21.85], [5.219, 5.823, 14.802], [6.853, 10.11, 19.551], [4.618, 3.121, 22.039], [4.616, 10.124, 22.047], [9.869, 6.625, 22.042], [1.845, 1.371, 23.798], [9.542, 4.876, 23.858], [2.222, 10.362, 19.812], [0.488, 8.363, 20.202], [8.398, 6.622, 23.435], [5.733, 1.373, 22.336], [9.54, 1.367, 23.853], [8.396, 3.122, 23.44], [2.037, 3.509, 18.561], [1.892, 3.125, 21.845], [3.668, 3.387, 19.866], [1.324, 0.085, 16.152], [7.148, 3.122, 21.853], [3.431, 1.39, 19.952], [9.868, 3.125, 22.049], [0.69, 1.293, 20.175], [7.816, 9.844, 16.181], [9.862, 10.121, 22.037], [7.101, 8.371, 23.803], [9.594, 2.651, 15.55], [1.892, 10.118, 21.844], [1.897, 6.621, 21.845], [0.108, 3.038, 19.28], [7.027, 3.273, 19.724], [4.287, 1.376, 23.857], [6.085, 2.098, 16.599], [3.144, 6.62, 23.433], [3.184, 5.454, 19.692], [4.677, 6.855, 19.646], [1.484, 6.642, 19.607], [5.531, 4.607, 20.162], [7.059, 3.145, 17.772], [9.733, 9.936, 16.691], [0.483, 4.875, 22.33], [7.096, 5.435, 15.991], [1.849, 8.373, 23.802], [6.44, 0.209, 17.565], [1.34, 8.679, 15.366], [8.396, 10.121, 23.434], [7.098, 1.376, 23.812], [9.911, 8.966, 18.503], [5.837, 8.469, 20.193], [4.289, 4.867, 23.852], [0.482, 8.375, 22.327], [5.73, 8.372, 22.333], [10.101, 2.547, 17.468], [6.201, 1.444, 20.144], [1.788, 6.28, 15.15], [7.988, 8.303, 17.847], [6.418, 8.348, 15.747], [1.243, 9.889, 18.154], [2.415, 7.808, 14.162], [3.099, 0.024, 15.182], [6.902, 7.057, 16.973], [6.034, 5.007, 15.379], [5.795, 3.749, 15.342], [0.278, 7.233, 15.951], [1.917, 7.767, 12.482], [9.161, 7.581, 15.206], [7.142, 7.364, 13.012], [5.75, 5.389, 11.308], [4.353, 3.037, 17.845], [2.59, 3.85, 15.902], [2.452, 1.422, 17.134], [0.368, 1.365, 15.012], [7.819, 1.49, 15.757], [5.839, 7.524, 14.193], [0.359, 3.986, 12.185], [8.692, 8.159, 13.488], [7.94, 9.907, 14.102], [5.713, 6.279, 10.569], [6.418, 10.185, 11.938]]}, "structure_after_r2SCAN": {"cell_angstrom": [10.5, 10.5, 29.0], "elements": "O Si Si O O Si Si O O Si O O O O O O Si Si O O O O O Si O O O O O Si O O Si Si Si O O O O O Si O Si O O Si O Si O O O O O O Si Si Si O Si O Si O O O O O Si Si Si O O O O O Hf O O O O O Hf O Hf O Hf O O O O Hf O O O O O Hf O Hf Hf O Hf O O Hf Hf O O O O Hf O O Hf O O Hf Hf O Hf Hf O Hf Hf O O O Hf O O O O Hf O Hf O O Hf Hf O O O O O O Ga O Ga C O Ga O O O C O O O O O Ga Ga Ga O O O", "tags": "100010010110110111110011000011111010011100101100100110011100101100100111222212212121221211222221122221211212112212211212111111212112211222111111111111111111111111111", "positions_angstrom": [[0.994, 2.988, 10.892], [0.858, 0.258, 6.529], [0.683, 7.931, 6.181], [0.767, 7.976, 7.811], [7.394, 2.12, 12.878], [5.648, 7.048, 6.436], [1.409, 3.101, 6.594], [4.132, 9.054, 13.973], [6.904, 7.275, 5.383], [3.036, 0.477, 11.249], [1.548, 10.515, 11.735], [8.52, 2.298, 8.056], [5.666, 0.767, 14.344], [4.344, 10.176, 10.664], [2.857, 6.079, 7.901], [3.638, 0.942, 12.719], [1.529, 5.091, 14.84], [6.92, 0.654, 13.256], [0.19, 7.343, 10.371], [2.143, 8.804, 9.893], [10.346, 3.455, 6.336], [1.143, 9.414, 5.647], [9.545, 0.908, 11.948], [10.455, 10.166, 11.49], [4.306, 6.373, 5.78], [8.108, 4.556, 6.835], [7.948, 8.412, 7.468], [8.141, 2.042, 5.583], [10.028, 8.965, 12.474], [7.576, 2.558, 9.378], [9.75, 5.262, 11.377], [1.759, 4.712, 13.317], [1.73, 7.596, 10.907], [8.178, 8.204, 5.847], [5.908, 10.524, 10.452], [1.36, 10.481, 8.052], [1.685, 6.778, 5.653], [2.937, 1.549, 10.074], [6.482, 9.378, 9.483], [0.71, 5.229, 9.108], [8.206, 0.493, 6.137], [6.148, 6.028, 7.584], [8.825, 2.327, 12.117], [6.993, 0.261, 7.232], [0.408, 7.715, 17.771], [4.114, 10.758, 14.082], [1.627, 2.932, 8.181], [8.802, 3.104, 6.66], [10.246, 9.828, 9.902], [5.395, 8.51, 7.165], [6.852, 3.969, 9.086], [8.541, 2.851, 10.637], [2.652, 6.351, 10.538], [9.749, 0.4, 6.651], [2.838, 5.842, 6.307], [2.09, 2.861, 9.729], [9.964, 5.92, 9.932], [-0.015, 4.956, 15.302], [6.639, 9.308, 7.9], [1.596, 1.596, 5.961], [2.763, 3.459, 17.235], [2.412, 4.269, 6.021], [5.961, 4.74, 12.139], [6.458, 1.442, 9.835], [9.667, 7.594, 5.658], [8.064, 9.692, 5.142], [2.337, 5.435, 9.262], [0.899, 9.18, 8.902], [7.376, 5.182, 8.152], [8.591, 5.937, 9.03], [9.632, 3.267, 13.171], [3.131, 4.104, 9.706], [4.623, 7.453, 21.933], [4.293, 9.202, 23.744], [3.144, 10.953, 23.318], [7.102, 5.703, 23.698], [0.594, 5.75, 20.091], [9.546, 9.206, 23.741], [7.144, 10.956, 21.738], [8.81, 4.676, 19.583], [0.481, 2.203, 22.212], [3.122, 8.814, 19.36], [5.737, 5.702, 22.22], [5.536, 7.234, 17.872], [3.147, 3.952, 23.316], [1.85, 5.708, 23.694], [8.707, 10.888, 19.321], [7.15, 7.447, 21.736], [5.105, 6.355, 14.735], [6.817, 10.912, 19.496], [4.62, 3.953, 21.925], [4.619, 10.956, 21.934], [9.872, 7.456, 21.928], [1.848, 2.203, 23.684], [9.545, 5.708, 23.744], [2.101, 11.312, 19.614], [0.454, 9.1, 20.115], [8.4, 7.453, 23.321], [5.735, 2.205, 22.223], [9.543, 2.199, 23.74], [8.399, 3.954, 23.326], [2.041, 4.24, 18.493], [1.895, 3.957, 21.732], [3.678, 4.179, 19.8], [1.377, 0.561, 16.129], [7.151, 3.954, 21.74], [3.414, 2.211, 19.993], [9.871, 3.957, 21.936], [0.618, 2.127, 20.046], [7.764, 10.409, 16.135], [9.865, 10.953, 21.923], [7.104, 9.203, 23.69], [9.599, 3.162, 15.467], [1.895, 10.95, 21.731], [1.899, 7.453, 21.732], [0.066, 3.908, 19.172], [7.036, 4.101, 19.601], [4.29, 2.208, 23.744], [6.07, 2.694, 16.539], [3.147, 7.452, 23.319], [3.208, 6.199, 19.662], [4.713, 7.606, 19.525], [1.541, 7.439, 19.514], [5.556, 5.412, 20.053], [7.055, 3.763, 17.681], [9.708, 10.485, 16.569], [0.486, 5.707, 22.217], [7.021, 5.958, 15.852], [1.852, 9.205, 23.688], [6.375, 0.828, 17.508], [1.361, 9.183, 15.254], [8.398, 10.952, 23.32], [7.101, 2.207, 23.699], [9.842, 9.543, 18.395], [5.825, 9.256, 20.091], [4.292, 5.699, 23.739], [0.485, 9.207, 22.213], [5.733, 9.204, 22.22], [10.034, 3.298, 17.418], [6.208, 2.269, 20.053], [1.818, 6.711, 15.149], [8.003, 8.841, 17.717], [6.391, 8.897, 15.666], [1.177, 10.415, 18.064], [2.403, 8.211, 14.094], [3.254, 0.654, 15.346], [6.96, 7.585, 16.831], [5.94, 5.537, 15.278], [5.706, 4.279, 15.242], [0.312, 7.708, 15.899], [2.021, 7.845, 12.441], [9.159, 7.909, 15.233], [7.113, 7.739, 13.041], [5.866, 5.576, 11.336], [4.329, 3.602, 17.766], [2.501, 4.204, 15.843], [2.33, 1.925, 17.434], [0.509, 1.954, 15.106], [7.801, 2.047, 15.692], [5.769, 8.039, 14.143], [0.475, 4.183, 12.148], [8.683, 8.475, 13.532], [8.032, 10.305, 14.098], [5.766, 6.417, 10.544], [6.519, 10.334, 11.952]]}, "run_times": ["melt and quench of 2 cells with the learned potential PET-MAD, 64 runs (165 atoms): 2,053 to 5,381 s each on 4 vCPUs (AMD EPYC, Intel Xeon).", "r²SCAN relaxation, 126 runs (165 atoms): 139 to 1,157 s each on 16 vCPUs (AMD EPYC, Intel Xeon).", "HSE06 single point, 4 runs (165 atoms): 400 to 751 s each on 16 vCPUs (AMD EPYC, Intel Xeon)."]}